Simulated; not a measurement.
{"formula": "Cs3InP2", "space_group": "P-1", "property": "surface energy and band edges", "of": {"face": "(0 0 1)", "terminations": ["half a plane of Cs, with Cs at 0.67 Å and Cs at 0.83 Å beneath it as cut", "half a plane of Cs, with Cs at 0.31 Å and P at 1.16 Å beneath it as cut"]}, "method": {"name": "r²SCAN+rVV10 on a slab", "program": "dft"}, "notes": ["The cut leaves half of one plane on each side, and a face that ends in a whole plane can have very different values.", "The cut breaks 10.4 Cs–P (3.45 to 3.98 Å) bonds per nm², besides 1.7 Cs–P (4.26 to 4.27 Å) contacts, for the two new faces together.", "The slab's two sides differ, so its energy and stress are their means, and any pair of numbers is in the order of the terminations.", "The slab is bare and stoichiometric. A learned potential (PET-OMat) chose its cut."], "caution": "Some of these results are doubtful; see the notes after them.", "values": {"mean_surface_energy_J_per_m2": null, "ionisation_energy_eV": null, "electron_affinity_eV": null}, "structure": {"cell": {"a": 9.591, "b": 12.799, "c": 15.792, "alpha": 81.33, "beta": 81.81, "gamma": 70.79}, "sites": [["Cs", "2i", 0.0179, 0.1354, 0.4597], ["Cs", "2i", 0.0368, 0.1495, 0.9099], ["Cs", "2i", 0.0816, 0.5172, 0.1914], ["Cs", "2i", 0.1, 0.168, 0.1848], ["Cs", "2i", 0.2404, 0.2758, 0.6441], ["Cs", "2i", 0.2532, 0.8331, 0.265], ["Cs", "2i", 0.2674, 0.8165, 0.885], ["Cs", "2i", 0.2892, 0.5449, 0.7551], ["Cs", "2i", 0.3531, 0.2649, 0.3257], ["Cs", "2i", 0.3878, 0.6662, 0.5178], ["Cs", "2i", 0.4256, 0.5996, 0.0852], ["Cs", "2i", 0.4584, 0.0156, 0.7985], ["In", "2i", 0.1385, 0.5257, 0.4375], ["In", "2i", 0.1679, 0.3958, 0.9874], ["In", "2i", 0.3621, 0.9891, 0.5734], ["In", "2i", 0.4199, 0.1459, 0.9906], ["P", "2i", 0.037, 0.5797, 0.588], ["P", "2i", 0.103, 0.613, 0.9618], ["P", "2i", 0.1523, 0.9892, 0.6806], ["P", "2i", 0.3061, 0.2837, 0.8573], ["P", "2i", 0.3041, 0.9788, 0.0396], ["P", "2i", 0.3499, 0.5448, 0.3398], ["P", "2i", 0.3643, 0.2956, 0.0994], ["P", "2i", 0.4053, 0.9521, 0.417]], "relaxed_in": "r²SCAN+rVV10", "starting_structure": "a calculated one from the Materials Project", "slab": {"atoms": 192, "thickness_A": 31.1, "surface_cell": {"a": 12.8, "b": 19.18, "gamma": 109.2}}}, "ground_state": {"method": "r²SCAN+rVV10", "program": "dft", "energy_above_hull_meV_per_atom": 0, "magnetic_order": "none"}, "notes_on_the_results": {"notes": ["As cut, the slab has an electric field inside, from a polar cut or from charge that passes between its sides, and it wasn't relaxed. Another termination of this face needn't have one. Such a field tilts a slab's levels, and makes its energy depend on its thickness. So its figures are unreliable, and none is given as a value.", "The remaining notes are on the crystal's structure and ground state.", "At its size, the gap in r²SCAN+rVV10 is typically 20 to 40% too narrow, by our tests, and can be under half the real one."], "on_the_method": {"known_error": "None applies, since it gives no value."}}, "run_times": {"this_property": ["The learned potential PET-OMat, first guess at the structure, which DFT may not use (48 atoms): 16 s on 4 vCPUs (AMD EPYC).", "The learned potential PET-OMat, screening and relaxations of candidate slabs, 3 runs (at most 128 atoms): from 2.9 min (1 face) to 17 min (15 faces) on 16 vCPUs, summing to 23 min.", "r²SCAN+rVV10 relaxation in a fixed cell, 6 runs (cell with vacuum): from 79 s (96 atoms, 2 k-points, 9 steps) to 9.3 min (96 atoms, 4 k-points, 15 steps) on 16 vCPUs, summing to 24 min.", "r²SCAN+rVV10 single point, 16 runs: from 18 s (48 atoms, 4 k-points, cell with vacuum) to 9.2 min (192 atoms, 4 k-points, cell with vacuum) on 16 vCPUs, summing to 37 min.", "r²SCAN+rVV10 single point (192 atoms, 15 k-points, cell with vacuum): 15 min on 32 vCPUs (Intel Xeon).", "r²SCAN+rVV10 single point with band energies, 4 runs: from 8 s (48 atoms, 6 k-points, bands at 1 k-point) to 12 min (144 atoms, 6 k-points, bands at 14 k-points, cell with vacuum) on 16 vCPUs, summing to 15 min.", "HSE06 single point with band energies (48 atoms, 4 k-points, bands at 4 k-points): 84 s on 32 vCPUs (Intel Xeon).", "HSE06 single point, 2 runs (4 k-points, cell with vacuum): 1.9 min (48 atoms) and 19 min (96 atoms) on 16 vCPUs.", "Together these used 41 vCPU-hours.", "These runs were for 5 cuts of its faces together."]}}